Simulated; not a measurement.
{"material": "amorphous SiO₂/largely crystalline HfO₂ with an oxide layer of 50% Mg and 50% Sc", "family": "dipole layers between amorphous silica and largely crystalline hafnia", "design": {"dopant": "Sc", "codopant": "Mg", "share": 50}, "added_cations_1e14_per_cm2": {"Mg": 3.63, "Sc": 3.63}, "method": "Learned potentials made this structure. NEP89 quenched the two films, and PET-MAD relaxed them, and then, with every mass set to 25 u, melted the middle of the stack at 5000 K, held it at 3200 K for 4.5 ps, cooled it to 1400 K in 9 ps and then to 100 K, and relaxed it. r²SCAN at 500 eV (PAW, Γ point, dipole correction) then relaxed it for up to 12 steps, towards 0.12 eV/Å. Atoms tagged 0 stayed where the potentials put them, and those tagged 2 moved as one body. The undoped stacks' and crystalline oxides' values were calculated beforehand in the DFT code, with the same PAW files. A threshold shift is the vacuum step of a blank, which is the same stack with a layer of HfO₂, less this stack's.", "check_against_measurements": "This method missed its check: for six elements, differences between mean shifts were 0.32 V off, where 0.25 was allowed and predicting no change gives 0.44. That supports a large change's direction, and not its size. The other quantities are unchecked. Measured with Sc alone, in other stacks: −0.05 V for a whole film of its oxide, with fixed charge taken out (Adachi et al., ECS Transactions 11(4), 157, 2007).", "limits": "There is no silicon channel, gate metal or fixed charge, and the layer was put at the interface by hand. The potentials have no explicit long-range electrostatics. PET-MAD's energies favour large dipoles more than r²SCAN's do, so it probably exaggerates differences between layers. The slab's free faces can set its gap. The melt's height is fixed by an assumed volume for each oxide, which the added thickness mostly repeats.", "note": "This is one small glass. Its step scatters from glass to glass by 0.6 to 1.2 V, depending on the layer, so only the mean of many is a prediction. A state's shares are as the DFT code divides it among the atoms, and another division would give other shares.", "zero_of_the_shifts": "The blank only adds HfO₂ to HfO₂, which should shift nothing, yet its vacuum step lies 0.26 ± 0.05 V from that of the stack with no layer, for an unknown cause. So the zero of these shifts is unsure by about that much, and those from the blank were mostly more negative than the measured ones.", "threshold_shift_of_all_cells_V": {"mean": -0.277, "standard_error": 0.072, "cells": 128, "mean_from_the_stack_with_no_layer": -0.012}, "r2SCAN": {"vacuum_step_hafnia_less_silica_eV": -0.354, "slab_gap_eV": 4.278, "highest_filled_state_shares": {"O": 0.95, "Si": 0.0, "Hf": 0.03, "Sc": 0.01, "Mg": 0.01}, "lowest_empty_state_shares": {"O": 0.52, "Si": 0.04, "Hf": 0.37, "Sc": 0.05, "Mg": 0.02}, "threshold_shift_V": -1.139, "largest_force_left_eV_per_angstrom": 0.078, "dopants": {"Mg": {"effective_coordination_number": 4.05, "oxygen_bond_angstrom": 1.99, "share_of_its_oxygens_on_Si": 0.25, "share_of_its_oxygens_on_Hf": 0.62}, "Sc": {"effective_coordination_number": 4.64, "oxygen_bond_angstrom": 2.061, "share_of_its_oxygens_on_Si": 0.33, "share_of_its_oxygens_on_Hf": 0.61}}, "Si_O_Si_bridges": 45, "oxygens_on_one_Si": 6, "O_O_bonds": 0}, "HSE06_on_that_structure": {"vacuum_step_hafnia_less_silica_eV": -0.427, "slab_gap_eV": 5.326}, "structure_from_the_learned_potentials": {"cell_angstrom": [10.5, 10.5, 28.0], "elements": "O Si Si O O Si Si O O Si O O Si O O O O O Si O O O O O O O O O Si O O Si O O O Si Si O O O Si O O O Si O O Si O O Si Si Si O Si O O O O Si O O Si Si Si O Si Si O O O O Hf Hf O Hf Hf O O O Hf Hf O O O O O O O O O O Hf O O O Hf Hf Hf O O O O O O Hf O Hf O O O O O O O O O Hf Hf Hf O O O Hf O O O Hf O O Hf Hf Hf O O Hf O O Hf O O Hf O Hf Sc Sc O O O Sc Mg O O O O O O Mg Mg O Sc Mg", "tags": "100010111110100100110000101010101110111100001000010111000110101000100110121112112212122212122221121221112221121211222221211111121211212222111122111111111111111111", "positions_angstrom": [[10.27, 0.106, 9.723], [2.773, 7.508, 5.887], [5.548, 6.995, 6.691], [3.584, 1.217, 7.632], [2.435, 2.032, 9.913], [3.217, 6.475, 8.398], [10.287, 4.944, 10.433], [2.751, 2.596, 12.524], [4.029, 0.002, 10.144], [4.699, 9.884, 11.526], [7.671, 2.659, 8.925], [2.497, 7.604, 7.487], [1.722, 2.502, 11.294], [8.548, 8.969, 5.729], [0.393, 4.509, 6.466], [10.485, 9.104, 11.885], [6.854, 7.806, 7.203], [10.115, 5.268, 8.829], [3.763, 1.353, 9.27], [4.679, 8.277, 11.21], [9.142, 8.653, 8.3], [6.147, 5.694, 5.93], [2.276, 0.732, 5.5], [8.913, 0.657, 7.267], [0.957, 3.888, 10.872], [10.33, 0.14, 5.122], [0.691, 1.321, 11.828], [8.212, 4.478, 7.173], [10.233, 0.12, 11.34], [4.796, 1.503, 5.35], [8.941, 4.3, 11.028], [2.027, 4.667, 6.42], [3.138, 6.486, 10.013], [8.798, 0.598, 11.97], [5.061, 2.256, 9.64], [0.05, 9.358, 8.72], [6.16, 3.312, 9.142], [4.046, 10.176, 12.944], [6.234, 10.401, 11.743], [2.134, 7.727, 12.0], [6.69, 4.342, 6.63], [7.545, 0.778, 5.006], [4.416, 7.71, 5.735], [2.776, 3.269, 6.01], [7.367, 0.865, 11.198], [5.593, 3.934, 7.773], [2.401, 5.958, 5.452], [9.656, 5.201, 7.282], [9.346, 6.672, 6.671], [7.141, 2.428, 11.545], [8.824, 0.057, 5.734], [3.278, 2.693, 14.085], [0.74, 7.841, 11.153], [0.914, 8.305, 9.611], [1.202, 10.078, 5.827], [2.55, 5.073, 7.908], [4.798, 6.534, 8.052], [0.026, 6.391, 11.181], [7.072, 4.938, 12.714], [6.364, 1.635, 5.763], [6.386, 4.49, 10.221], [6.475, 1.238, 7.345], [7.395, 4.06, 11.425], [3.366, 1.736, 6.117], [7.773, 1.135, 8.329], [0.888, 9.844, 7.418], [3.594, 7.111, 11.443], [8.456, 7.984, 6.995], [6.737, 3.186, 5.518], [3.958, 6.197, 12.711], [7.586, 0.291, 9.676], [1.851, 8.677, 5.234], [4.61, 3.462, 18.818], [4.547, 2.216, 22.568], [6.235, 2.078, 19.306], [5.855, 6.853, 16.382], [0.71, 4.132, 15.571], [2.796, 1.068, 22.992], [1.125, 2.63, 16.968], [6.288, 9.784, 19.257], [2.794, 10.134, 21.465], [6.299, 10.132, 21.463], [1.192, 10.351, 17.157], [4.547, 3.469, 20.986], [2.867, 4.828, 19.314], [6.299, 8.759, 22.933], [9.797, 8.758, 22.944], [8.058, 8.721, 20.982], [6.501, 5.278, 15.293], [2.794, 6.32, 22.993], [9.821, 7.6, 18.633], [4.547, 0.744, 21.177], [9.794, 4.878, 21.469], [8.046, 5.997, 21.173], [6.298, 1.067, 22.991], [2.434, 8.992, 14.842], [10.282, 6.778, 16.82], [4.546, 7.467, 22.565], [3.118, 6.132, 17.487], [1.038, 8.721, 20.982], [8.049, 3.471, 20.984], [7.414, 2.583, 17.144], [9.333, 5.137, 16.151], [4.713, 2.196, 17.173], [1.046, 0.748, 21.176], [2.793, 4.88, 21.471], [4.545, 5.994, 21.178], [8.181, 8.828, 18.838], [6.377, 4.695, 19.29], [6.298, 3.509, 22.939], [2.729, 9.916, 19.348], [8.049, 0.748, 21.173], [2.807, 2.269, 18.903], [4.34, 10.206, 17.203], [1.045, 3.47, 20.989], [2.792, 8.76, 22.933], [6.296, 6.319, 22.992], [8.049, 2.214, 22.567], [6.296, 4.881, 21.468], [7.801, 3.414, 18.891], [4.548, 8.719, 20.982], [4.568, 4.764, 17.309], [1.02, 6.216, 15.124], [2.773, 1.111, 17.237], [6.287, 0.57, 15.546], [4.629, 7.33, 18.023], [9.742, 4.091, 19.201], [8.048, 7.467, 22.564], [1.189, 5.142, 17.444], [9.792, 3.507, 22.943], [7.886, 9.504, 15.604], [0.986, 9.115, 18.771], [1.043, 7.468, 22.566], [7.476, 7.715, 17.251], [9.793, 6.315, 22.994], [9.797, 10.129, 21.467], [9.796, 1.064, 22.994], [1.044, 5.995, 21.178], [6.156, 0.766, 17.726], [7.63, 2.8, 14.333], [9.647, 8.319, 15.756], [1.196, 3.621, 18.784], [2.796, 3.509, 22.944], [1.046, 2.214, 22.571], [4.312, 9.938, 14.9], [6.129, 2.696, 15.512], [3.143, 1.353, 15.076], [6.05, 8.454, 15.126], [2.468, 3.913, 14.741], [2.527, 7.134, 14.259], [0.568, 9.703, 15.366], [7.994, 10.293, 17.405], [9.33, 0.098, 14.725], [9.756, 10.051, 19.378], [10.088, 3.484, 14.095], [4.812, 3.199, 14.02], [3.884, 6.586, 15.595], [4.44, 9.002, 18.946], [5.295, 5.1, 13.65], [1.665, 7.64, 17.578], [8.29, 4.596, 14.444], [9.158, 1.765, 13.818]]}, "structure_after_r2SCAN": {"cell_angstrom": [10.5, 10.5, 28.0], "elements": "O Si Si O O Si Si O O Si O O Si O O O O O Si O O O O O O O O O Si O O Si O O O Si Si O O O Si O O O Si O O Si O O Si Si Si O Si O O O O Si O O Si Si Si O Si Si O O O O Hf Hf O Hf Hf O O O Hf Hf O O O O O O O O O O Hf O O O Hf Hf Hf O O O O O O Hf O Hf O O O O O O O O O Hf Hf Hf O O O Hf O O O Hf O O Hf Hf Hf O O Hf O O Hf O O Hf O Hf Sc Sc O O O Sc Mg O O O O O O Mg Mg O Sc Mg", "tags": "100010111110100100110000101010101110111100001000010111000110101000100110121112112212122212122221121221112221121211222221211111121211212222111122111111111111111111", "positions_angstrom": [[10.228, 0.112, 9.696], [2.773, 7.508, 5.887], [5.548, 6.995, 6.691], [3.584, 1.217, 7.632], [2.369, 2.051, 9.843], [3.217, 6.475, 8.398], [10.234, 4.96, 10.433], [2.687, 2.6, 12.433], [3.961, 0.012, 10.13], [4.612, 9.902, 11.524], [7.664, 2.658, 8.918], [2.497, 7.604, 7.487], [1.649, 2.505, 11.228], [8.548, 8.969, 5.729], [0.393, 4.509, 6.466], [10.396, 9.109, 11.851], [6.854, 7.806, 7.203], [10.115, 5.268, 8.829], [3.721, 1.365, 9.266], [4.623, 8.296, 11.197], [9.142, 8.653, 8.3], [6.147, 5.694, 5.93], [2.276, 0.732, 5.5], [8.913, 0.657, 7.267], [0.893, 3.898, 10.838], [10.33, 0.14, 5.122], [0.629, 1.328, 11.769], [8.212, 4.478, 7.173], [10.161, 0.133, 11.315], [4.796, 1.503, 5.35], [8.876, 4.33, 10.999], [2.027, 4.667, 6.42], [3.106, 6.491, 10.005], [8.727, 0.605, 11.928], [5.024, 2.259, 9.634], [0.05, 9.358, 8.72], [6.141, 3.299, 9.141], [3.921, 10.189, 12.915], [6.147, 10.428, 11.735], [2.072, 7.766, 11.964], [6.69, 4.342, 6.63], [7.545, 0.778, 5.006], [4.416, 7.71, 5.735], [2.776, 3.269, 6.01], [7.291, 0.871, 11.18], [5.593, 3.934, 7.773], [2.401, 5.958, 5.452], [9.656, 5.201, 7.282], [9.346, 6.672, 6.671], [7.09, 2.442, 11.52], [8.824, 0.057, 5.734], [3.094, 2.744, 14.017], [0.677, 7.858, 11.137], [0.909, 8.307, 9.601], [1.202, 10.078, 5.827], [2.55, 5.073, 7.908], [4.798, 6.534, 8.052], [-0.035, 6.41, 11.173], [6.974, 4.97, 12.674], [6.364, 1.635, 5.763], [6.346, 4.496, 10.196], [6.475, 1.238, 7.345], [7.34, 4.077, 11.413], [3.366, 1.736, 6.117], [7.773, 1.135, 8.329], [0.888, 9.844, 7.418], [3.534, 7.138, 11.435], [8.456, 7.984, 6.995], [6.737, 3.186, 5.518], [3.856, 6.217, 12.695], [7.523, 0.287, 9.66], [1.851, 8.677, 5.234], [4.343, 3.553, 18.73], [4.257, 2.342, 22.475], [5.958, 2.182, 19.235], [5.567, 6.857, 16.377], [0.505, 4.209, 15.471], [2.506, 1.193, 22.899], [0.878, 2.714, 16.878], [6.01, 9.889, 19.183], [2.504, 10.259, 21.372], [6.009, 10.258, 21.37], [0.912, 10.43, 17.048], [4.257, 3.594, 20.893], [2.586, 4.93, 19.228], [6.009, 8.885, 22.84], [9.507, 8.884, 22.851], [7.768, 8.846, 20.888], [6.279, 5.338, 15.246], [2.504, 6.446, 22.9], [9.554, 7.69, 18.57], [4.257, 0.87, 21.084], [9.504, 5.004, 21.376], [7.756, 6.122, 21.08], [6.008, 1.193, 22.898], [2.174, 9.024, 14.763], [10.024, 6.818, 16.783], [4.256, 7.592, 22.472], [2.855, 6.247, 17.492], [0.748, 8.846, 20.888], [7.759, 3.596, 20.891], [7.156, 2.614, 17.087], [9.105, 5.153, 16.129], [4.451, 2.276, 17.105], [0.756, 0.873, 21.083], [2.503, 5.005, 21.378], [4.255, 6.12, 21.085], [7.902, 8.891, 18.771], [6.114, 4.806, 19.189], [6.008, 3.634, 22.846], [2.435, 10.053, 19.239], [7.759, 0.873, 21.08], [2.534, 2.374, 18.816], [4.073, 10.281, 17.126], [0.755, 3.595, 20.896], [2.502, 8.885, 22.84], [6.006, 6.444, 22.899], [7.759, 2.34, 22.474], [6.006, 5.006, 21.375], [7.532, 3.52, 18.806], [4.258, 8.845, 20.888], [4.34, 4.892, 17.251], [0.737, 6.282, 15.024], [2.499, 1.189, 17.173], [6.018, 0.591, 15.479], [4.364, 7.421, 18.024], [9.467, 4.209, 19.102], [7.758, 7.592, 22.471], [0.952, 5.218, 17.344], [9.502, 3.632, 22.85], [7.602, 9.506, 15.537], [0.695, 9.224, 18.68], [0.753, 7.593, 22.473], [7.194, 7.728, 17.223], [9.503, 6.44, 22.9], [9.507, 10.254, 21.374], [9.506, 1.189, 22.901], [0.754, 6.121, 21.084], [5.905, 0.841, 17.672], [7.401, 2.824, 14.294], [9.363, 8.327, 15.694], [0.92, 3.715, 18.691], [2.506, 3.635, 22.851], [0.756, 2.339, 22.478], [4.076, 9.946, 14.901], [5.885, 2.662, 15.443], [2.928, 1.423, 15.008], [5.757, 8.472, 15.108], [2.237, 3.973, 14.59], [2.303, 7.155, 14.213], [0.303, 9.698, 15.291], [7.714, 10.32, 17.318], [9.048, 0.091, 14.649], [9.465, 10.152, 19.277], [9.856, 3.522, 14.038], [4.622, 3.26, 13.968], [3.602, 6.68, 15.598], [4.156, 9.12, 18.87], [5.178, 5.11, 13.58], [1.386, 7.723, 17.521], [8.067, 4.62, 14.462], [8.935, 1.798, 13.831]]}, "run_times": ["melt and quench of 2 cells with the learned potential PET-MAD, 64 runs (162 atoms): 2,001 to 4,975 s each on 4 vCPUs (AMD EPYC, Intel Xeon).", "r²SCAN relaxation, 128 runs (162 atoms): 108 to 693 s each on 16 vCPUs (AMD EPYC, Intel Xeon).", "HSE06 single point, 4 runs (162 atoms): 415 to 692 s each on 16 vCPUs (AMD EPYC)."]}